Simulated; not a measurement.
{"property": "adsorption energy", "adsorbate": "CF4", "adsorbate_name": "carbon tetrafluoride", "adsorbate_formula": "CF4", "surface": "a free sheet of graphene", "series": ["Adsorption of the fluoromethanes on a free sheet of graphene, changing the number of F", "Adsorption of the fluorocarbons on a free sheet of graphene, changing the carbon frame", "Adsorption of compounds of C on a free sheet of graphene, changing the ligands", "Adsorption of CF4 on layered materials, changing the material"], "definition": "The energy of the slab with one adsorbate, less those of the relaxed clean slab and the free adsorbate, so that a negative one means binding. It has no zero-point, thermal or spin–orbit term.", "method": "Plane-wave PAW DFT, with a dipole correction and Gaussian smearing of 0.2 eV, extrapolated to none. r²SCAN+rVV10 relaxed the slabs at a cutoff of 570 eV with a shifted 3×3 mesh. rev-vdW-DF2 and RPBE-D3 are self-consistent single points on those structures, at 510 eV. D3 is the dftd3 library's, with zero damping for RPBE. The free adsorbate is in a box, at Γ with 0.01 eV of smearing. The DFT code's cutoffs are the middle of a smooth edge, and its single points have its search for lower electronic states. The slab's runs have no spin.", "slab": "The sheet has the bulk crystal's lattice, and one atom is held so that it can't drift. Its cell has 50 C, and one adsorbate on one side, which is 0.77 per nm².", "search": "The learned potential PET-MAD with D3 and another learned potential proposed poses from 208 starts and 48 further moves. DFT took a few steps in 7 trials, and went on to relax 4. The search was for the whole molecule, and didn't look for its reactions, whose products may lie much lower. Starts were put in contact, so a barrier may lie between the gas and a structure here.", "known_errors": "Against 9 measured energies of hydrocarbons, N₂ and CO on graphite or graphene, r²SCAN+rVV10 passed our check. It missed them by 0.01 eV on average (3% of their mean), and changes between like cases by 0.02 eV (7%). The other methods' errors in the energies were 6% in rev-vdW-DF2 and 6% in RPBE-D3. None of those adsorbates had F, so this case counts as unchecked. In 76 adsorptions of molecules on silicon and, less often, its oxide and nitride, mostly weak ones, the mean differences from our values corrected to CCSD(T) were 8% (0.05 eV) for r²SCAN+rVV10, 10% for rev-vdW-DF2, 12% for ωB97M-V, 15% for RPBE-D3 and 17% for HSE06-D3. In 70 random cases, two searches that were at least as thorough as this one differed by over 0.05 eV in five (by up to 1.2 eV, or about 50%), and in a sixth only one of them found a minimum with the molecule whole. So a lower structure is missed in a few per cent or more. In 25 cases, 1.3 to 2 times the area moved the energy by 0.02 eV on average (1%), and 0.19 at most. In 27 cases on nine crystalline faces, a slab half as thick again moved it by 0.01 eV on average (1%) and 0.08 at most, but on rutile TiO₂(110) the thickness moved it by up to 0.3 eV (12%).", "adsorption_energy_eV": {"r²SCAN+rVV10": -0.22, "rev-vdW-DF2": -0.17, "RPBE-D3": -0.12}, "agreement": "The 3 functionals agree on the sign. They span 0.10 eV, or 45% of r²SCAN+rVV10's value.", "in_r²SCAN+rVV10": {"geometry": {"about": "A bond here is a distance within 0.4 Å of the sum of two covalent radii, or 0.3 Å with H.", "binding": "No atom of it is within bonding distance of the surface, and it has no ordinary hydrogen bond.", "pair_that_comes_nearest_to_a_bond_ang": {"adsorbate F to surface C": 3.28}, "height_of_its_lowest_F_over_the_outermost_C_ang": 3.01, "its_most_changed_bonds_free_and_adsorbed_ang": {"C–F": [[1.324, 1.324], [1.324, 1.324], [1.324, 1.324], [1.324, 1.324]]}, "largest_move_in_the_slab_but_for_H_ang": {"C": 0.02}, "shortest_distance_to_its_periodic_images_ang": 10.11}, "parts_of_the_energy_eV": {"straining_the_slab": 0.0, "straining_the_adsorbate": 0.0, "joining_the_two_in_those_shapes": -0.22}, "rVV10's_term_within_the_whole_eV": -0.15, "bader_charges_e": {"net_on_the_adsorbate's_atoms": -0.02}, "dipole_of_the_free_adsorbate_debye": 0.0, "work_function_clean_and_covered_eV": [4.27, 4.26], "vibrations": {"about": "Harmonic and unscaled. The slab is fixed. Modes against the surface are rough, and those under 100 cm⁻¹ aren't listed.", "free_per_cm": [1242, 1238, 1238, 901, 623, 623, 623, 429, 429], "adsorbed_per_cm": [1239, 1228, 1228, 900, 622, 622, 621, 430, 430], "change_of_zero_point_energy_on_adsorption_eV": 0.01}, "structure": {"about": "In Å, from the slab's nearest atom, with z along the outward normal.", "cell_ang": [[12.274, 0.0, 0.0], [-6.137, 10.629, 0.0], [0.0, 0.0, 17.0]], "adsorbate": ["C -0.02 0.03 3.48", "F -1.11 -0.59 3.05", "F -0.02 0.04 4.81", "F 1.05 -0.61 3.05", "F -0.01 1.28 3.04"], "nearest_atoms_of_the_slab": ["C 0.00 0.00 0.00", "C -1.23 0.71 0.01", "C 0.00 -1.42 0.00", "C 1.23 0.71 0.00", "C -1.23 2.13 0.02", "C -2.45 0.00 0.02", "C 1.23 2.13 0.01", "C 0.00 2.83 0.02", "C 1.23 -2.13 0.01", "C 2.46 0.00 0.01", "C -1.23 -2.13 0.01", "C -2.45 -1.42 0.02", "C 2.46 -1.42 0.01"]}}, "orbital_levels_from_the_vacuum_eV": {"about": "An empty level within 1.2 eV of the vacuum is left out.", "r²SCAN+rVV10": {"free_adsorbate": {"highest_filled": -10.92}}}, "runs_below": "They are those on the slab with its adsorbate, and any that ran out of memory. The references' had like inputs, and are left out with their warnings. The first steps were stopped after six on purpose, which the DFT code can call a failure.", "run_times": ["relaxations with a learned potential, and not DFT (55 atoms): 14 s on one shared H100.", "search for poses with the learned potential PET-MAD-S 1.6.0 and D3 (55 atoms): 574 s on 16 vCPUs (Intel Xeon).", "r²SCAN+rVV10 first steps from several poses in the DFT code, 2 runs (55 atoms): 532 to 617 s each on 8 vCPUs (AMD EPYC, Intel Xeon).", "r²SCAN+rVV10 relaxation, 3 runs (55 atoms): 348 to 621 s each on 8 vCPUs (AMD EPYC, Intel Xeon).", "r²SCAN+rVV10 forces at displaced structures, for vibrations, in the DFT code (55 atoms): 1,021 s on 8 vCPUs (AMD EPYC).", "r²SCAN+rVV10 single point (55 atoms): 240 s on 8 vCPUs (Intel Xeon).", "rev-vdW-DF2 and RPBE single points (55 atoms): 81 s on 8 vCPUs (Intel Xeon)."]}